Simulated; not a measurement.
{"formula": "La9ScIn2", "space_group": "P4/mmm", "property": "plasma frequency and Fermi velocity", "method": {"name": "r²SCAN", "program": "The DFT code and BoltzTraP2 26.3.1", "known_error": "In our tests on 28 metals, its plasma frequencies missed the measured ones by 13% in the median and were mostly too high, most of all in the magnets Fe and FeSn, at 1.7 and 2.6 times the measured."}, "notes": ["BoltzTraP2 interpolated the bands from 140 irreducible k-points. The sums over the Fermi surface are at 300 K, without spin–orbit coupling. The plasma frequency is Drude's, unscreened. All electrons are taken to have one mean free path λ, which isn't calculated. Correlations that make electrons heavier are left out.", "These are the figures of the magnetic order that is given, and can change much with that order."], "caution": "The crystal's structure or ground state is in some doubt; see the notes after the results.", "values": {"plasma_frequency_eV": 2.27, "rms_fermi_velocity_1e5_m_per_s": 2.59, "resistivity_times_mean_free_path_1e-16_ohm_m2": 26.8, "lowest_plasma_frequency_eV": 1.57, "highest_plasma_frequency_eV": 2.54, "resistivity_times_mean_free_path_along_best_axis_1e-16_ohm_m2": 21.7, "resistivity_times_mean_free_path_along_worst_axis_1e-16_ohm_m2": 50.9}, "structure": {"cell": {"a": 5.089, "c": 15.372}, "sites": [["La", "1a", 0, 0, 0], ["La", "2e", 0, 0.5, 0.5], ["La", "2g", 0, 0, 0.3333], ["La", "4i", 0, 0.5, 0.1684], ["Sc", "1c", 0.5, 0.5, 0], ["In", "2h", 0.5, 0.5, 0.3363]], "relaxed_in": "r²SCAN", "starting_structure": "a calculated one from the Alexandria database"}, "ground_state": {"method": "r²SCAN", "program": "dft", "energy_above_hull_meV_per_atom": 30, "magnetic_order": "antiferromagnetic"}, "notes_on_the_results": {"notes": ["The plasma frequency is 2.54 eV in the ab plane and 1.57 along c, with a root mean square of 2.27. On their own k-mesh, these sums have 0.97 states per eV and atom at the Fermi level.", "The resistivity times λ is 21.7 × 10⁻¹⁶ Ω m² in the ab plane and 50.9 along c, with a harmonic mean of 26.8.", "The remaining notes are on the crystal's structure and ground state.", "DFT often gives a metal weak moments that the real one lacks, so this one's may not be real."]}, "run_times": {"this_property": ["r²SCAN single point with band energies, 5 runs (12 atoms, 256 k-points, spin-polarised): from 75 s (bands at 30 k-points) to 3.9 min (bands at 320 k-points) on 16 vCPUs (AMD EPYC), summing to 11 min.", "BoltzTraP2, band interpolation and Boltzmann transport, 3 runs (12 atoms): from 4 s (24 bands, 60 irreducible k-points) to 5 s (24 bands, 140 irreducible k-points) on 4 vCPUs (Intel Xeon), summing to 14 s.", "Together these used 3.0 vCPU-hours."]}}